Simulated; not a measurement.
{"formula": "ZrTa2N4", "space_group": "Cmcm", "property": "plasma frequency and Fermi velocity", "method": {"name": "r²SCAN", "program": "The DFT code and BoltzTraP2 26.3.1", "known_error": "In our tests on 28 metals, its plasma frequencies missed the measured ones by 13% in the median and were mostly too high, most of all in the magnets Fe and FeSn, at 1.7 and 2.6 times the measured."}, "notes": ["BoltzTraP2 interpolated the bands from 258 irreducible k-points. The sums over the Fermi surface are at 300 K, without spin–orbit coupling. The plasma frequency is Drude's, unscreened. All electrons are taken to have one mean free path λ, which isn't calculated. Correlations that make electrons heavier are left out."], "values": {"plasma_frequency_eV": 3.42, "rms_fermi_velocity_1e5_m_per_s": 3.29, "resistivity_times_mean_free_path_1e-16_ohm_m2": 16.8, "lowest_plasma_frequency_eV": 2.54, "highest_plasma_frequency_eV": 4.17, "resistivity_times_mean_free_path_along_best_axis_1e-16_ohm_m2": 13.6, "resistivity_times_mean_free_path_along_worst_axis_1e-16_ohm_m2": 22.3}, "structure": {"cell": {"a": 3.027, "b": 10.075, "c": 10.265}, "sites": [["Zr", "4c", 0, 0.1244, 0.25], ["Ta", "8f", 0, 0.3717, 0.0717], ["N", "4a", 0, 0, 0], ["N", "4c", 0, 0.4628, 0.25], ["N", "8f", 0, 0.2738, 0.6183]], "relaxed_in": "r²SCAN", "starting_structure": "a calculated one from the Alexandria database"}, "ground_state": {"method": "r²SCAN", "program": "dft", "energy_above_hull_meV_per_atom": 35, "magnetic_order": "none"}, "notes_on_the_results": {"notes": ["The plasma frequency is 4.17 eV along a, 3.36 along c and 2.54 along b, with a root mean square of 3.42. On their own k-mesh, these sums have 0.46 states per eV and atom at the Fermi level.", "The resistivity times λ is 13.6 × 10⁻¹⁶ Ω m² along a, 16.6 along c and 22.3 along b, with a harmonic mean of 16.8."]}, "run_times": {"this_property": ["r²SCAN single point with band energies, 3 runs (14 atoms, 324 k-points): from 10 s (bands at 96 k-points) to 15 s (bands at 320 k-points) on 16 vCPUs (AMD EPYC), summing to 40 s.", "BoltzTraP2, band interpolation and Boltzmann transport, 2 runs (14 atoms, 4 bands): 3 s (258 irreducible k-points) and 4 s (96 irreducible k-points) on 4 vCPUs (Intel Xeon).", "Together these used 11 vCPU-minutes."]}}